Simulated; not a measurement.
{"formula": "RbAgReBr6", "space_group": "P-31c", "property": "electric field gradients and quadrupole couplings", "method": {"name": "r²SCAN+rVV10", "program": "dft", "known_error": "In our tests on 74 crystals, none a known magnet or with a U, 83 quadrupole couplings lay typically 10% from the measured ones, but small ones can be far off, and in four salts with nearly degenerate d orbitals Fe's Mössbauer splittings were mostly 1.6 to 3 times too large."}, "notes": ["The gradients are for atoms at rest. Vzz is the tensor's principal value of largest size. A coupling is the size of eQVzz/h, for the isotope's tabulated quadrupole moment Q (Stone, IAEA, INDC(NDS)-0833, 2021). The gradients are calculated with harder PAW data than usual, which can change the gradients at elements other than Re by about a tenth.", "Spin–orbit coupling is left out, which can move the gradients at and beside Re. In our tests it moved some heavy elements' by next to nothing, and Bi's in Bi₂Se₃ by over half.", "The gradients are those of the magnetic state, whose order, uneven filling of the orbitals or slight distortion can give a site a gradient or an asymmetry that the structure's symmetry forbids. Where it makes a site's atoms differ, the largest is given. An NQR line leaves out the hyperfine field of that order, which would split it.", "The remaining notes are on the crystal's structure and ground state.", "Without a U, the gap in r²SCAN+rVV10 of a compound with moments on an open d shell can be several times too narrow.", "With spin–orbit coupling a gap in r²SCAN+rVV10 is usually too narrow, so it needn't be nearer the real one than the gap without.", "The magnetic orders were compared without spin–orbit coupling, which is strong on Re, and can change which is lowest.", "r²SCAN+rVV10 can choose the wrong magnetic order, or give one to a crystal that really has none."], "caution": "The crystal's structure or ground state is in some doubt; see the notes after the results.", "structure": {"cell": {"a": 7.08, "c": 14.186}, "sites": [["Rb", "2b", 0, 0, 0], ["Ag", "2c", "1/3", "2/3", 0.25], ["Re", "2d", "2/3", "1/3", 0.25], ["Br", "12i", 0.0354, 0.3873, 0.6465]], "relaxed_in": "r²SCAN+rVV10", "starting_structure": "a calculated one from the Alexandria database"}, "values": {"sites": {"Rb": {"Vzz_1e21_V_per_m2": -1.78, "asymmetry": 0.01, "isotope": "87Rb", "quadrupole_coupling_size_MHz": 5.76, "highest_NQR_line_MHz": 2.88}, "Ag": {"Vzz_1e21_V_per_m2": 2.07, "asymmetry": 0.01}, "Re": {"Vzz_1e21_V_per_m2": -0.39, "asymmetry": 0.1, "Vzz_axis": "along c", "isotope": "187Re", "quadrupole_coupling_size_MHz": 18.4, "highest_NQR_line_MHz": 5.5}, "Br": {"Vzz_1e21_V_per_m2": 31.9, "asymmetry": 0.31, "isotope": "79Br", "quadrupole_coupling_size_MHz": 238, "highest_NQR_line_MHz": 121}}}, "ground_state": {"method": "r²SCAN+rVV10", "program": "dft", "energy_above_hull_meV_per_atom": 76, "magnetic_order": "antiferromagnetic"}, "notes_on_the_results": {"notes": ["By Löwdin's projections, Re's d orbitals hold 5.39 electrons, and dxy + dx²−y² − (dxz + dyz)/2 − dz² is +0.01, with z along the axis of Vzz. These counts move charge from anions to cations, so they compare only between sites with like neighbours, and to about 0.03 electron. A positive imbalance makes Vzz more positive, but uneven p orbitals, which aren't counted, often outweigh it.", "The remaining notes are on the crystal's structure and ground state.", "The ground state's band edges weren't searched for again with spin–orbit coupling, so its gap with that may be too wide."]}, "run_times": {"this_property": ["r²SCAN+rVV10 single point with electric field gradients (36 atoms, 54 k-points, spin-polarised, 800 eV cutoff): 7.8 min on 32 vCPUs (Intel Xeon).", "r²SCAN+rVV10 single point (36 atoms, 54 k-points, spin-polarised): 46 s on 16 vCPUs (AMD EPYC).", "Together these used 4.4 vCPU-hours."]}}